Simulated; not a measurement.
{"formula": "Sm4Mg7Ge6", "space_group": "C2/m", "property": "electric field gradients and quadrupole couplings", "method": {"name": "r²SCAN", "program": "our DFT code", "known_error": "In our tests on 74 crystals, 83 quadrupole couplings of various elements lay typically 10% from the measured ones, and within 25% four times in five, though small ones can be far off."}, "notes": ["The gradients are for atoms at rest. Vzz is the tensor's principal value of largest size. A coupling is the size of eQVzz/h, for the isotope's tabulated quadrupole moment Q (Stone, IAEA, INDC(NDS)-0833, 2021). A site's number counts its element's sites in the structure's order.", "In our tests on five metals of lanthanides with 4f in the core, each relaxed in both codes, our DFT code's and VASP's gradients at atoms other than the lanthanide and Pt differed by up to a quarter, and small ones and their asymmetries by more.", "Any hyperfine field from the 4f moments of Sm is left out.", "The remaining notes are on the crystal's structure and ground state.", "Sm is calculated as trivalent, with its 4f electrons held in the core, so their moment and levels are left out. Its PAW file is pslibrary's, regenerated with an added f projector that was set by agreement with VASP."], "caution": "Some of these results are doubtful; see the notes after them.", "values": {"sites": {"Sm1": {"Vzz_1e21_V_per_m2": null}, "Sm2": {"Vzz_1e21_V_per_m2": null}, "Mg1": {"Vzz_1e21_V_per_m2": 1.41, "asymmetry": 0.32, "Vzz_axis": "at 80° to its shortest bond (to Ge)", "isotope": "25Mg", "quadrupole_coupling_size_MHz": 6.8, "highest_NQR_line_MHz": 2.0}, "Mg2": {"Vzz_1e21_V_per_m2": 1.57, "asymmetry": 0.54, "Vzz_axis": "at 88° to its shortest bond (to Ge)", "isotope": "25Mg", "quadrupole_coupling_size_MHz": 7.55, "highest_NQR_line_MHz": 2.15}, "Mg3": {"Vzz_1e21_V_per_m2": -0.31, "asymmetry": 0.75, "Vzz_axis": "along a", "isotope": "25Mg", "quadrupole_coupling_size_MHz": 1.48, "highest_NQR_line_MHz": 0.409}, "Mg4": {"Vzz_1e21_V_per_m2": -1.33, "asymmetry": 0.78, "Vzz_axis": "towards a neighbouring Ge", "isotope": "25Mg", "quadrupole_coupling_size_MHz": 6.39, "highest_NQR_line_MHz": 1.75}, "Ge1": {"Vzz_1e21_V_per_m2": 4.88, "asymmetry": 0.6, "isotope": "73Ge", "quadrupole_coupling_size_MHz": 23.1, "highest_NQR_line_MHz": 3.74}, "Ge2": {"Vzz_1e21_V_per_m2": -5.63, "asymmetry": 0.92, "isotope": "73Ge", "quadrupole_coupling_size_MHz": 26.7, "highest_NQR_line_MHz": 4.12}, "Ge3": {"Vzz_1e21_V_per_m2": 4.11, "asymmetry": 0.19, "isotope": "73Ge", "quadrupole_coupling_size_MHz": 19.5, "highest_NQR_line_MHz": 3.23}}}, "structure": {"cell": {"a": 16.519, "b": 4.383, "c": 12.414, "beta": 122.29}, "sites": [["Sm", "4i", 0.1305, 0, 0.3399], ["Sm", "4i", 0.233, 0, 0.1133], ["Mg", "2a", 0, 0, 0], ["Mg", "4i", 0.1895, 0, 0.6534], ["Mg", "4i", 0.4373, 0, 0.1023], ["Mg", "4i", 0.4596, 0, 0.3604], ["Ge", "4i", 0.1098, 0, 0.8134], ["Ge", "4i", 0.3511, 0, 0.4775], ["Ge", "4i", 0.3786, 0, 0.8464]], "relaxed_in": "r²SCAN", "starting_structure": "a calculated one from the Materials Project"}, "ground_state": {"method": "r²SCAN", "program": "our DFT code", "energy_above_hull_meV_per_atom": 2, "magnetic_order_without_4f_moments": "none"}, "notes_on_the_results": {"notes": ["In 10²¹ V/m², Vzz comes out as +3.88 (asymmetry 0.81) at Sm1 and +6.88 (asymmetry 0.27) at Sm2. That isn't given as a value, since the 4f electrons are frozen as a round shell, which leaves out their own gradient.", "At Ge1, Ge2 and Ge3, a coarser mesh of k-points may change the gradient by up to a quarter, or by 0.04 × 10²¹ V/m² where it is small.", "Where the asymmetry is near 1, Vzz's sign and axis say little."]}, "run_times": {"this_property": ["Our DFT code, r²SCAN single point with electric field gradients, 2 runs (17 atoms): 23 s (240 k-points) and 35 s (525 k-points) on 16 vCPUs (AMD EPYC)."]}}